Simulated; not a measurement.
{"formula": "BaSrMgAs2", "space_group": "Cmc2_1", "property": "Seebeck coefficient against doping and temperature", "of": {"carriers": "electrons"}, "method": {"name": "Boltzmann equation at a constant relaxation time, on r²SCAN's bands with spin–orbit coupling and without rVV10", "program": "The DFT code and BoltzTraP2 26.3.1", "known_error": "In our only tests with gaps over 1 eV in r²SCAN, on three oxides and TiCoSb, whose gaps reach 2.2 eV, it fell short of all 14 measured coefficients, typically by a third. Our checks add no k-points between the lines that a note describes, so a value can occasionally be off by several times what they show, above all where many bands cross near an edge, as in a supercell."}, "notes": ["Each mass is that of one parabolic band with as many electrons and the same conductivity or Seebeck coefficient.", "The values without an axis are for grains of all orientations side by side.", "While one sign of carrier conducts, the coefficient depends on how the relaxation time changes with energy, and not on its length. The second set of values has scattering in proportion to the density of states, which in doped crystals missed measurements by more, nearly always falling short, and sometimes had the wrong sign.", "Doping only moves the Fermi level in the static crystal's bands, which is crude at 10²¹ per cm³. Phonon drag and polarons are left out, and whether the crystal can be so doped or so heated isn't calculated.", "The remaining notes are on the crystal's structure and ground state.", "The gap in r²SCAN+rVV10 is typically 20 to 30% too narrow, by our tests."], "caution": "Some of these results are doubtful; see the notes after them.", "values": {"net_doping_per_cm3": [1e+18, 1e+19, 1e+20, 1e+21], "seebeck_coefficient_microvolt_per_K": {"300 K": [-397, -207, -67, -34], "600 K": [-491, -296, -126, -63], "900 K": [-553, -358, -179, -89]}, "seebeck_coefficient_with_scattering_by_density_of_states_microvolt_per_K": {"300 K": [-348, -162, -36, 24], "600 K": [-435, -241, -74, 26], "900 K": [-486, -290, -108, 14]}, "seebeck_coefficient_by_axis_microvolt_per_K": {"a": {"300 K": [-397, -208, -68, -29], "600 K": [-492, -297, -127, -55], "900 K": [-554, -358, -178, -78]}, "b": {"300 K": [-396, -206, -64, -12], "600 K": [-485, -290, -116, -36], "900 K": [-538, -343, -160, -66]}, "c": {"300 K": [-397, -207, -67, -56], "600 K": [-491, -296, -128, -93], "900 K": [-561, -368, -195, -125]}}, "conductivity_over_relaxation_time_1e18_per_ohm_m_s": {"300 K": [0.075, 0.74, 6.6, 39], "600 K": [0.069, 0.68, 6.3, 38], "900 K": [0.063, 0.62, 5.7, 37]}, "conductivity_over_relaxation_time_by_axis_1e18_per_ohm_m_s": {"a": {"300 K": [0.15, 1.5, 14, 80], "600 K": [0.14, 1.4, 13, 78], "900 K": [0.13, 1.3, 12, 74]}, "b": {"300 K": [0.03, 0.3, 2.6, 8.6], "600 K": [0.027, 0.27, 2.4, 9.0], "900 K": [0.024, 0.23, 2.1, 9.1]}, "c": {"300 K": [0.039, 0.39, 3.5, 27], "600 K": [0.036, 0.36, 3.3, 27], "900 K": [0.033, 0.33, 3.1, 27]}}, "undoped_seebeck_coefficient_microvolt_per_K": {"600 K": -382, "900 K": -297}, "undoped_seebeck_coefficient_with_scattering_by_density_of_states_microvolt_per_K": {"600 K": -741, "900 K": -566}, "undoped_seebeck_coefficient_by_axis_microvolt_per_K": {"a": {"600 K": -644, "900 K": -474}, "b": {"600 K": -262, "900 K": -175}, "c": {"600 K": 161, "900 K": 64}}, "undoped_conductivity_over_relaxation_time_1e18_per_ohm_m_s": {"600 K": 3e-05, "900 K": 0.003}, "undoped_conductivity_over_relaxation_time_by_axis_1e18_per_ohm_m_s": {"a": {"600 K": 5.4e-05, "900 K": 0.0055}, "b": {"600 K": 1.3e-05, "900 K": 0.0012}, "c": {"600 K": 2.3e-05, "900 K": 0.0023}}, "undoped_carriers_of_each_sign_per_cm3": {"600 K": 290000000000000.0, "900 K": 3.3e+16}, "fermi_level_above_the_conduction_band_bottom_eV": {"300 K": [-0.05, 0.02, 0.15, 0.49], "600 K": [-0.17, -0.04, 0.13, 0.47], "900 K": [-0.3, -0.12, 0.1, 0.44]}, "conductivity_mass_in_electron_masses": {"300 K": [0.38, 0.38, 0.42, 0.73], "600 K": [0.41, 0.41, 0.45, 0.74], "900 K": [0.45, 0.45, 0.49, 0.77]}, "seebeck_mass_in_electron_masses": {"300 K": [0.47, 0.48, 0.5, 1.1], "600 K": [0.49, 0.49, 0.52, 1.1], "900 K": [0.53, 0.54, 0.57, 1.0]}, "highest_power_factor_over_relaxation_time_1e10_W_per_m_K2_s": {"300 K": 4.6, "600 K": 15, "900 K": 29}, "doping_at_that_power_factor_per_cm3": {"300 K": 1e+21, "600 K": 1e+21, "900 K": 1e+21}, "seebeck_coefficient_at_that_power_factor_microvolt_per_K": {"300 K": -34, "600 K": -63, "900 K": -89}, "with_a_coefficient_of_at_least_100_microvolt_per_K": {"highest_power_factor_over_relaxation_time_1e10_W_per_m_K2_s": {"300 K": 3.6, "600 K": 10, "900 K": 25}, "doping_at_that_power_factor_per_cm3": {"300 K": 3e+19, "600 K": 9e+19, "900 K": 6e+20}, "seebeck_coefficient_at_that_power_factor_microvolt_per_K": {"300 K": -134, "600 K": -133, "900 K": -101}}, "gap_of_these_bands_eV": 1.22}, "structure": {"cell": {"a": 4.53, "b": 17.522, "c": 7.593}, "sites": [["Ba", "4a", 0, 0.2026, 0], ["Sr", "4a", 0, 0.0322, 0.3169], ["Mg", "4a", 0, 0.4079, 0.1643], ["As", "4a", 0, 0.1644, 0.5801], ["As", "4a", 0, 0.4435, 0.522]], "relaxed_in": "r²SCAN+rVV10", "starting_structure": "a calculated one, made by putting other elements into a structure from the Materials Project or the Crystallography Open Database and relaxing it with the learned potential PET-OMat"}, "ground_state": {"method": "r²SCAN+rVV10", "program": "dft", "energy_above_hull_meV_per_atom": 0, "magnetic_order": "none"}, "notes_on_the_results": {"notes": ["The bands have a gap of 1.22 eV, against a gap of 1.28 eV without spin–orbit coupling.", "Within 0.3 eV of their bottom, the conduction bands have minima at the zone-boundary point k = (0, 1, 0) (one valley). Here k is in the reciprocal axes of the conventional cell. Valleys with a barrier of under 15 meV between them count as one. Where two bands cross, the interpolation can make the crossing look like a valley.", "The sums count the calculated bands' states within 1.2 eV of the band edges, with BoltzTraP2's limit on the Fermi function's argument (fd._FD_XMAX) set to 60. For the second set, our script finds the mean squared velocity at each energy in bins of 0.005 meV, on up to eight randomly shifted k-meshes.", "BoltzTraP2 interpolated the bands from 309 k-points that symmetry leaves distinct, and misses further points near the edges by about 1 meV. The crystal's lattice planes lie up to 8.8 Å apart, so each k-point near a band edge was put on a line of 16 across the zone, at right angles to those planes. As a check, the sums were repeated with lines of half as many, and with a Fourier series that is smoother from one line to the next, each time with other random shifts. That changes the given tables of Seebeck coefficients and conductivities by 3% or less, with a coefficient's size taken as at least 86 μV/K and at most 500.", "The undoped values hang on the gap, and the coefficient above all on the assumption that electrons and holes have the same relaxation time. At 600 and 900 K they hold only for a perfect crystal, since a real one's defects can outnumber so few carriers. At 300 K so few carriers cross the gap that they aren't given.", "The highest power factor is sought among the dopings of 10¹⁷ to 10²¹ per cm³ that give the coefficient the carriers' own sign, and leave the Fermi level within 0.5 eV of the gap. At 300, 600 and 900 K it is still rising at one of those limits. At 300, 600 and 900 K its coefficient is under 100 μV/K in size, so the carriers' own conduction of heat would leave a poor thermoelectric."]}, "run_times": {"this_property": ["r²SCAN single point, 2 runs (10 atoms): 10 s (36 k-points) and 22 s (160 k-points) on 4 vCPUs (AMD EPYC).", "r²SCAN single point with band energies, 3 runs (10 atoms, 36 k-points): from 11 s (bands at 11 k-points) to 32 s (bands at 62 k-points) on 4 vCPUs (AMD EPYC), summing to 59 s.", "r²SCAN+SOC single point with band energies, 3 runs (10 atoms, 36 k-points): from 32 s (bands at 37 k-points) to 4.1 min (bands at 153 k-points) on 16 vCPUs, summing to 5.7 min.", "r²SCAN+SOC single point with band energies (10 atoms, 36 k-points, bands at 69 k-points): 4 s on one H100 GPU.", "BoltzTraP2, band interpolation and Boltzmann transport, 3 runs (10 atoms, 20 bands): from 23 s to 30 s (both of those: 309 irreducible k-points) on 4 vCPUs (AMD EPYC), summing to 76 s.", "BoltzTraP2, band interpolation and search for valleys (10 atoms, 20 bands, 162 irreducible k-points): 2 s on 4 vCPUs (Intel Xeon).", "Together these used 1.7 vCPU-hours and 4 s of an H100."]}}